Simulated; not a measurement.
{"formula": "Ag2Ni2PtO6", "space_group": "C2/m", "property": "magnetocrystalline anisotropy and orbital moments", "method": {"name": "r²SCAN with spin–orbit coupling, by second variation with a local stand-in for r²SCAN's exchange–correlation kernel in the spins' response", "program": "dft", "known_error": "On 20 ferromagnetic metals in our tests, given their measured structures and orders, it had the measured easy direction for 15 and the anisotropy constant within a factor of two for 10, but another order can reverse its sign."}, "notes": ["The finest k-mesh has 2,352 points, with 81 empty bands and a smearing of 0.1 eV.", "An element's sites are numbered as they come in the structure.", "The remaining notes are on the crystal's structure and ground state.", "r²SCAN+U can choose the wrong magnetic order, or give one to a crystal that really has none."], "caution": "The crystal's structure or ground state is in some doubt; see the notes after the results.", "values": {"anisotropy_constant_MJ_per_m3": null}, "structure": {"cell": {"a": 5.251, "b": 8.896, "c": 5.892, "beta": 108.18}, "sites": [["Ag", "4g", 0, 0.3187, 0], ["Ni", "4h", 0, 0.3349, 0.5], ["Pt", "2c", 0, 0, 0.5], ["O", "4i", 0.3924, 0, 0.6967], ["O", "8j", 0.112, 0.1664, 0.3219]], "relaxed_in": "r²SCAN+U (U = 2.4 eV on Ni)", "starting_structure": "a calculated one from the Alexandria database"}, "ground_state": {"method": "r²SCAN+U", "program": "dft", "energy_above_hull_meV_per_atom": 81, "magnetic_order": "ferromagnetic"}, "notes_on_the_results": {"notes": ["None of the figures below is given as a value, since it is an oxide or a halide that comes out as a metal, which is often false and then spoils the anisotropy.", "Spin–orbit coupling is added to the collinear state by second variation. In r²SCAN the spin moments within atomic spheres are Ag −0.11, Ni 1.19, Pt −0.09 μB. This calculation leaves out the U, so its moments and gap differ from the ground state's. The net spin moment gives μ₀M = 0.18 T.", "The easiest direction comes out as [1 0 −1]. Spins along b cost 0.022 meV per magnetic atom more, and along [1 0 0.84], the hardest, 0.418. The barrier between the first two is K = 0.053 MJ/m³, to within about 0.046 from the k-points and their smearing.", "Orbital moments within atomic spheres, in second variation, with the spins along [1 0 −1] and then along b, and positive where parallel to the atom's spin: Ag 0.024 and 0.009; Ni 0.051 and 0.054; Pt 0.032 and 0.031; O2 0.002 and 0.004 μB.", "The remaining notes are on the crystal's structure and ground state.", "The crystal comes out as a metal with its U, which suits insulators: a U favours moments, and an order of charges or orbitals that would open a gap can be missed."]}, "run_times": {"this_property": ["r²SCAN single point with force-theorem magnetic anisotropy, 2 runs (11 atoms, 294 k-points, spin-polarised): 64 s and 97 s (2,352-point k-mesh for the non-self-consistent bands) on 16 vCPUs (AMD EPYC).", "pymatgen, Ewald sums of magnetic dipoles: 1 s on 4 vCPUs (AMD EPYC).", "Together these used 43 vCPU-minutes."]}}